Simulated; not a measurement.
{"formula": "LaSbF8", "space_group": "P2_1/m", "property": "refractive index and optical absorption", "method": {"name": "r²SCAN by independent particles, moved to HSE06's gap, without excitons, local fields, phonons or spin–orbit coupling", "program": "dft", "known_error": "In our tests on 54 crystals with direct gaps over 1.2 eV, it missed the refractive index measured below the gap by 3% on average, while Abbe numbers were about a quarter too high, and absorption near the edge was often only half the measured."}, "notes": ["If p, d or f levels of Sb form a band edge, spin–orbit coupling mixes them, which can brighten a weak or forbidden transition, though not one that parity forbids, and can shrink the spread between polarisations. r²SCAN misplaces the f levels of La, so the transitions from or to them are unreliable.", "The onsets rest on HSE06's gap, which is too narrow in such halides, and leave out excitons, which lower a real edge and so take back part of that error. In our tests on five, that gap lay from 1.5 eV under the measured edge of absorption to 0.3 above it.", "The remaining notes are on the crystal's structure and ground state.", "The gap of a halide in r²SCAN is typically 25 to 35% too narrow, by our tests."], "structure": {"cell": {"a": 6.434, "b": 6.782, "c": 7.307, "beta": 105.86}, "sites": [["La", "2e", 0.0855, 0.25, 0.415], ["Sb", "2e", 0.6945, 0.25, 0.8082], ["F", "2e", 0.4591, 0.25, 0.9086], ["F", "2e", 0.5089, 0.25, 0.5567], ["F", "2e", 0.8826, 0.25, 0.0611], ["F", "2e", 0.9497, 0.25, 0.7239], ["F", "4f", 0.1967, 0.5255, 0.6045], ["F", "4f", 0.2839, 0.0296, 0.2035]], "relaxed_in": "r²SCAN", "starting_structure": "a guess, made by putting other elements into another crystal's structure, and relaxing or resizing it with learned potentials"}, "values": {"refractive_index_at_long_wavelengths": 1.48, "electronic_permittivity": 2.2, "refractive_index_at_589_nm": 1.49, "refractive_index_at_589_nm_by_polarisation": {"perpendicular to the ab plane": 1.48, "along a": 1.49, "along b": 1.51}, "birefringence_at_long_wavelengths": 0.03, "birefringence_at_589_nm": 0.031, "abbe_number": 78, "onset_of_direct_absorption_at_1_per_μm_eV": 6.81, "onset_above_band_gap_eV": 0.38, "onset_of_direct_absorption_at_10_per_μm_eV": 8.47, "direct_absorption_at_589_nm_per_μm": 0, "efficiency_of_an_ideal_solar_cell_0.5_μm_thick_by_direct_absorption_percent": 0.0}, "ground_state": {"method": "r²SCAN", "program": "dft", "energy_above_hull_meV_per_atom": 0, "magnetic_order": "none"}, "notes_on_the_results": {"notes": ["Every transition is moved up by 1.35 eV, which makes the least direct gap 6.42 eV, as in HSE06. That is also its band gap.", "The transition across r²SCAN's least direct gap, at Γ, is weak: its Kane energy 2|p|²/m is 0.22 eV, as a mean over polarisations. The first transition at that point whose mean Kane energy is 1 eV or more lies 2.06 eV higher.", "Direct absorption that is under 1 per μm, but can still matter in a thick piece, begins at the least direct gap of 6.42 eV.", "Some polarisation reaches 1 per μm at 6.46 eV, and at 6.92 eV all of them do, a spread of 0.46 eV. The first polarisation lies nearly perpendicular to the bc plane and the last at 5° from c, 86° apart.", "Up to 13 eV, the mean ε₂, smoothed, has peaks of 0.27 at 7.4 eV, 1.6 at 8.9 eV and 3.6 at 11.6 eV."]}, "run_times": {"this_property": ["HSE06 single point with band energies (20 atoms, 3×3×3 k-mesh, bands at 7 k-points): 83 s on 16 vCPUs (Intel Xeon).", "r²SCAN single point with independent-particle optics, 2 runs (20 atoms, 60 k-points): 28 s (1 k-point for the optics, 64 empty bands) and 11 min (88 empty bands) on 4 vCPUs (AMD EPYC).", "Together these used 66 vCPU-minutes."]}}